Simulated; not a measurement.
{"formula": "MnGeO3", "space_group": "Pbca", "property": "relaxed structure and ground state", "method": {"name": "r²SCAN+rVV10", "program": "dft", "in_general": "The crystal is relaxed with density functional theory in a plane-wave PAW code, using r²SCAN+rVV10, with spin. That is r²SCAN, a meta-GGA functional, with the nonlocal rVV10 term for dispersion forces. DFT starts from a learned potential's guess (PET-MAD or PET-OMat) where that lies near the starting structure, and from the starting structure too where the guess goes far. A few collinear magnetic orders are tried wherever a moment survives, and the relaxation keeps the starting symmetry unless such an order lowers it. All this is at 0 K, for perfectly ordered crystals, without zero-point energy, spin–orbit coupling or a Hubbard U."}, "structure": {"cell": {"a": 5.444, "b": 19.251, "c": 9.186}, "sites": [["Mn", "8c", 0.1416, 0.1233, 0.154], ["Mn", "8c", 0.152, 0.1225, 0.5162], ["Ge", "8c", 0.0332, 0.7295, 0.6565], ["Ge", "8c", 0.2013, 0.0277, 0.8372], ["O", "8c", 0.0214, 0.6805, 0.1606], ["O", "8c", 0.043, 0.6906, 0.4873], ["O", "8c", 0.1129, 0.5555, 0.6847], ["O", "8c", 0.1748, 0.5688, 0.9862], ["O", "8c", 0.1845, 0.1931, 0.723], ["O", "8c", 0.1952, 0.5628, 0.339]], "relaxed_in": "r²SCAN+rVV10", "starting_structure": "a calculated one from the Materials Project", "before_relaxation": {"space_group": "Pbca", "cell": {"a": 5.474, "b": 19.251, "c": 9.21}, "sites": [["Mn", "8c", 0.1404, 0.1235, 0.1537], ["Mn", "8c", 0.1486, 0.1225, 0.5171], ["Ge", "8c", 0.0368, 0.7293, 0.6567], ["Ge", "8c", 0.1989, 0.0273, 0.8374], ["O", "8c", 0.0247, 0.6803, 0.16], ["O", "8c", 0.0458, 0.6894, 0.4887], ["O", "8c", 0.1146, 0.555, 0.6852], ["O", "8c", 0.1773, 0.5692, 0.9854], ["O", "8c", 0.1793, 0.1936, 0.7212], ["O", "8c", 0.1948, 0.5635, 0.3398]]}}, "values": {"volume_Å3_per_atom": 12.04, "density_g_per_cm3": 4.84, "formation_energy_eV_per_atom": -1.928, "cohesive_energy_eV_per_atom": 5.14, "band_gap_eV": 1.07, "least_direct_gap_eV": 1.11, "magnetic_order": "antiferromagnetic", "net_spin_moment_μB_per_formula_unit": 0.0, "largest_atomic_spin_moment_μB": 4.13}, "notes_on_the_results": {"notes": ["Relaxed MnGeO₃: space group Pbca, 80 atoms in the primitive cell, 12.04 Å³ per atom, 4.84 g/cm³", "Neighbours: Mn1 has 6 O at 2.09 to 2.24 Å [MnO₆ octahedron, angles 80 to 99°]. Mn2 has 6 O at 2.06 to 2.39 Å [MnO₆ octahedron, uneven bonds, angles 72 to 111°]. Ge1 and Ge2 have 4 O at 1.72 to 1.81 Å [GeO₄ tetrahedron, angles 96 to 117°]. O1 and O6 have 1 Ge at 1.74 Å and 3 Mn at 2.14 to 2.24 Å. O2 and O4 have 1 Ge at 1.72 to 1.73 Å and 2 Mn at 2.06 to 2.13 Å. O3 and O5 have 2 Ge at 1.77 to 1.81 Å (122 to 129° apart) and 1 Mn at 2.34 to 2.39 Å. The shortest Mn–Ge distance is 2.97 Å, Mn–Mn 3.09 Å and Ge–Ge 3.16 Å.", "Formation energy: −1.928 eV per atom, from antiferromagnetic δ-Mn (space group Im-3m, lower in r²SCAN+rVV10 than its usual form), Ge (space group Fd-3m) and O₂ molecules.", "Magnetism: antiferromagnetic, with no net moment. Spins are opposed in all of the Mn1–Mn2 pairs at 3.09 Å and in all at 3.19 Å. The moments within atomic spheres, whose radii are about 0.4 of each atom's shortest bond and so grow with it, are Mn1 ±4.13, Mn2 ±4.10 μB.", "This is the lowest state found from 85 collinear starts. On the structure relaxed from parallel spins, rougher runs with fewer k-points give the states these energies in meV per Mn, by the share of pairs that are opposed: all of Mn1–Mn2 at 3.13 Å, all of Mn1–Mn1 at 3.24 Å, all of Mn2–Mn2 at 5.00 Å, none of Mn1–Mn2 at 5.02 Å and none at 5.04 Å, −15.3; this order (all of Mn1–Mn2 at 3.13 Å, all of Mn1–Mn1 at 3.24 Å, all of Mn2–Mn2 at 5.00 Å, none of Mn1–Mn2 at 5.02 Å and all at 5.04 Å), −15.3; all of Mn1–Mn2 at 3.13 Å, 3/4 of Mn1–Mn1 at 3.24 Å, 3/4 of Mn2–Mn2 at 5.00 Å, 1/4 of Mn1–Mn2 at 5.02 Å and 3/4 at 5.04 Å, −14.6; parallel, 0. With each relaxed and with the full k-points, this state lies 16.6 meV per Mn below parallel spins. The list leaves out further states, from −14.5 up.", "Band gap (r²SCAN+rVV10): 1.07 eV, indirect, from the zone-boundary point k = (0.5, 0, 0) to Γ. The least direct gap is 1.11 eV, at Γ. Here k is in the reciprocal axes of the conventional cell."]}, "run_times": {"this_calculation": ["The learned potential PET-OMat, first guess at the structure, which DFT may not use (80 atoms): 13 s on 4 vCPUs (AMD EPYC).", "r²SCAN+rVV10 single point, 93 runs (spin-polarised): from 18 s (80 atoms, 12 k-points, light settings) to 3.3 min (80 atoms, 40 k-points) on 16 vCPUs, summing to 2.0 h.", "r²SCAN+rVV10 relaxation, 4 runs (80 atoms, spin-polarised): from 88 s (12 k-points, 5 steps) to 9.4 min (24 k-points, 5 steps) on 16 vCPUs, summing to 15 min.", "r²SCAN+rVV10 single point with band energies, 3 runs (80 atoms, 40 k-points, spin-polarised): from 2.5 min (bands at 23 k-points) to 7.3 min (bands at 9 k-points) on 16 vCPUs, summing to 13 min.", "Together these used 39 vCPU-hours."]}}